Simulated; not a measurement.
{"formula": "TaCoSn", "space_group": "F-43m", "property": "Seebeck coefficient against doping and temperature", "of": {"carriers": "electrons"}, "method": {"name": "Boltzmann equation at a constant relaxation time, on HSE06's bands with spin–orbit coupling, as our own script fitted them to its levels and r²SCAN's", "program": "The DFT code and BoltzTraP2 26.3.1"}, "notes": ["BoltzTraP2 interpolated the bands from 144 k-points that symmetry leaves distinct, and misses further points near the edges by about 3 meV.", "In an intermetallic compound of a transition metal, HSE06 can make the gap far too wide.", "Each mass is that of one parabolic band with as many electrons and the same conductivity or Seebeck coefficient.", "While one sign of carrier conducts, the coefficient depends on how the relaxation time changes with energy, and not on its length. The second set of values has scattering in proportion to the density of states, which in doped crystals missed measurements by more, nearly always falling short, and sometimes had the wrong sign.", "Doping only moves the Fermi level in the static crystal's bands, which is crude at 10²¹ per cm³. Phonon drag and polarons are left out, and whether the crystal can be so doped or so heated isn't calculated.", "The remaining notes are on the crystal's structure and ground state.", "In an intermetallic compound, boride, carbide or silicide of a transition metal, the gap in r²SCAN can be too wide as well as too narrow."], "caution": "Some of these results are doubtful; see the notes after them.", "structure": {"cell": {"a": 5.919}, "sites": [["Ta", "4a", 0, 0, 0], ["Co", "4c", 0.25, 0.25, 0.25], ["Sn", "4b", 0.5, 0.5, 0.5]], "relaxed_in": "r²SCAN", "starting_structure": "a calculated one from the Materials Cloud three-dimensional crystals database, as copied in the data set Massive Atomic Diversity"}, "values": {"net_doping_per_cm3": [1e+18, 1e+19, 1e+20, 1e+21], "seebeck_coefficient_microvolt_per_K": {"300 K": [-565, -368, -182, -57], "600 K": [-660, -462, -268, -107], "900 K": [-713, -519, -324, -148]}, "seebeck_coefficient_with_scattering_by_density_of_states_microvolt_per_K": {"300 K": [-513, -317, -137, -31], "600 K": [-605, -407, -216, -66], "900 K": [-658, -461, -267, -99]}, "conductivity_over_relaxation_time_1e18_per_ohm_m_s": {"300 K": [0.034, 0.34, 3.4, 30], "600 K": [0.032, 0.32, 3.2, 29], "900 K": [0.031, 0.31, 3.0, 29]}, "undoped_seebeck_coefficient_microvolt_per_K": {"900 K": -196}, "undoped_seebeck_coefficient_with_scattering_by_density_of_states_microvolt_per_K": {"900 K": -700}, "undoped_conductivity_over_relaxation_time_1e18_per_ohm_m_s": {"900 K": 0.003}, "undoped_carriers_of_each_sign_per_cm3": {"900 K": 6.1e+16}, "fermi_level_above_the_conduction_band_bottom_eV": {"300 K": [-0.11, -0.05, 0.03, 0.19], "600 K": [-0.27, -0.15, -0.02, 0.18], "900 K": [-0.45, -0.27, -0.09, 0.15]}, "conductivity_mass_in_electron_masses": {"300 K": [0.82, 0.82, 0.84, 0.94], "600 K": [0.87, 0.88, 0.88, 0.96], "900 K": [0.92, 0.92, 0.93, 0.98]}, "seebeck_mass_in_electron_masses": {"300 K": [1.7, 1.7, 1.8, 1.9], "600 K": [1.8, 1.8, 1.8, 1.9], "900 K": [1.9, 1.9, 1.9, 2.0]}, "highest_power_factor_over_relaxation_time_1e10_W_per_m_K2_s": {"300 K": 12, "600 K": 34, "900 K": 63}, "doping_at_that_power_factor_per_cm3": {"300 K": 2e+20, "600 K": 7e+20, "900 K": 1e+21}, "seebeck_coefficient_at_that_power_factor_microvolt_per_K": {"300 K": -134, "600 K": -124, "900 K": -148}, "gap_of_these_bands_eV": 1.44}, "ground_state": {"method": "r²SCAN", "program": "dft", "energy_above_hull_meV_per_atom": 0, "magnetic_order": "none"}, "notes_on_the_results": {"notes": ["The bands are r²SCAN's, corrected by a fit to HSE06's own levels at 78 k-points. Near the edges the fit misses a point that is left out of it by about 9 meV, on average.", "The bands have a gap of 1.44 eV, against a gap of 1.19 eV in r²SCAN with spin–orbit coupling.", "Within 0.3 eV of their bottom, the conduction bands have minima at X (3 valleys). Near the valence band's top the fit misses one of HSE06's own levels by 38 meV. Valleys with a barrier of under 15 meV between them count as one.", "The undoped values hang on the gap, and the coefficient above all on the assumption that electrons and holes have the same relaxation time. At 900 K they hold only for a perfect crystal, since a real one's defects can outnumber so few carriers. At 300 and 600 K the gap is too wide for the sums to give them.", "The highest power factor is sought among the dopings of 10¹⁷ to 10²¹ per cm³ that give the coefficient the carriers' own sign, and leave the Fermi level within 0.5 eV of the gap. At 900 K it is still rising at one of those limits."], "on_the_method": {"known_error": "In our only tests with gaps over 1 eV in r²SCAN, on three oxides and TiCoSb, whose gaps reach 2.2 eV, it fell short of all 14 measured coefficients, typically by a third."}}, "run_times": {"this_property": ["r²SCAN+SOC single point with band energies, 6 runs (3 atoms, 6×6×6 k-mesh): from 8 s (bands at 16 k-points) to 21 s (bands at 126 k-points) on 4 vCPUs (AMD EPYC), summing to 71 s.", "Gaussian-process model of a hybrid's correction to the bands, 4 runs: 1 to 2 s each on 4 vCPUs, summing to 7 s.", "HSE06+SOC single point with band energies, 3 runs (3 atoms, 5×5×5 k-mesh, light settings): from 35 s (bands at 20 k-points) to 52 s (bands at 28 k-points) on 16 vCPUs (AMD EPYC), summing to 2.3 min.", "BoltzTraP2, band interpolation and Boltzmann transport (3 atoms, 10 bands, 144 irreducible k-points): 12 s on 4 vCPUs (Intel Xeon).", "BoltzTraP2, band interpolation and search for valleys (3 atoms, 10 bands, 144 irreducible k-points): 5 s on 4 vCPUs (Intel Xeon).", "Together these used 43 vCPU-minutes."]}}